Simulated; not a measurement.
{"formula": "YAuIn", "space_group": "P-62m", "property": "surface energy and work function", "of": {"face": "(0 0 0 1)", "terminations": ["Au2In3, with Y3Au at 1.97 Å beneath it as cut", "Y3Au, with Au2In3 at 1.97 Å beneath it as cut"]}, "method": {"name": "r²SCAN on a slab", "program": "dft", "known_error": "In our r²SCAN tests, work functions were 0.2 eV too low on average and up to 0.7 (37 faces of 16 crystals), and five elements' mean surface energies within 21% of measurement; compounds' are untested."}, "notes": ["The surface stress is rough: in our test on one face of a metal, it went from 0.8 to 1.9 N/m with the mesh and the thickness.", "The cut breaks 17.3 Y–In (3.26 to 3.38 Å), 11.5 Y–Au (3.07 Å) and 5.8 Au–In (2.83 Å) bonds per nm², for the two new faces together.", "The slab's two sides differ, so its energy and stress are their means, and any pair of numbers is in the order of the terminations.", "The slab is bare and stoichiometric. A learned potential (PET-OMat) chose its cut and starting positions, from which r²SCAN relaxed it, with its middle held. A reconstruction may have been missed, and no other thickness was tried.", "The values leave out spin–orbit coupling."], "caution": "The crystal's structure or ground state is in some doubt; see the notes after the results.", "structure": {"cell": {"a": 7.756, "c": 3.935}, "sites": [["Y", "3f", 0.4033, 0, 0], ["Au", "1a", 0, 0, 0], ["Au", "2d", "1/3", "2/3", 0.5], ["In", "3g", 0.7378, 0, 0.5]], "relaxed_in": "r²SCAN", "starting_structure": "a measured one from the Crystallography Open Database", "slab": {"atoms": 27, "thickness_A": 11.8, "surface_cell": {"a": 7.76, "b": 7.76, "gamma": 120.0}}}, "values": {"mean_surface_energy_J_per_m2": 1.28, "work_function_eV": [4.38, 3.13], "mean_tensile_surface_stress_averaged_over_directions_N_per_m": 1.2, "outer_atoms_move_out_from_slab_middle_A": [{"Au": -0.19, "In": 0.13}, {"Y": -0.12, "Au": 0.01}]}, "ground_state": {"method": "r²SCAN", "program": "dft", "energy_above_hull_meV_per_atom": 0, "magnetic_order": "none"}, "notes_on_the_results": {"notes": ["The remaining notes are on the crystal's structure and ground state.", "Learned potentials relaxed some other structures of this formula and put them higher, and DFT didn't calculate them, so one may still be lower."]}, "run_times": {"this_property": ["The learned potential PET-OMat, first guess at the structure, which DFT may not use (9 atoms): 10 s on 4 vCPUs (AMD EPYC).", "The learned potential PET-OMat, screening and relaxations of candidate slabs, 3 runs (at most 112 atoms): from 22 s (1 face) to 3.5 min (11 faces) on 16 vCPUs (AMD EPYC), summing to 4.6 min.", "r²SCAN relaxation in a fixed cell, 4 runs (cell with vacuum): from 36 s (18 atoms, 50 k-points, 5 steps) to 1.7 min (36 atoms, 30 k-points, 6 steps) on 16 vCPUs (AMD EPYC), summing to 4.7 min.", "r²SCAN single point, 5 runs: from 30 s (27 atoms, 49 k-points, cell with vacuum) to 88 s (36 atoms, 56 k-points, cell with vacuum) on 16 vCPUs (AMD EPYC), summing to 4.8 min.", "r²SCAN single point, 3 runs (9 atoms): from 26 s (833 k-points) to 97 s (1,176 k-points) on 4 vCPUs (AMD EPYC), summing to 3.4 min.", "Together these used 4.0 vCPU-hours.", "These runs were for 4 cuts of its faces together."]}}